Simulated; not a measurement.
{"formula": "Li2PbO3", "space_group": "C2/c", "property": "elastic stiffness", "method": {"name": "r²SCAN, from the stresses under strains of about 1% with the atoms relaxed, at 0 K", "program": "dft", "known_error": "In our tests of r²SCAN on semiconductors and insulators without moments, the bulk modulus was typically 6% from the measured one (167 crystals), and the shear modulus 4%, mostly too high (57)."}, "notes": ["The constants are the independent ones, in Voigt's notation, with x along a and y in the plane of a and b.", "The first three moduli are a polycrystal's, as Hill's means of Reuss's and Voigt's bounds, and they give the sound speeds and the Debye temperature. The hydrostatic bulk modulus is a single crystal's, in the limit of zero pressure. The minimum conductivity is Cahill's estimate of what vibrations alone would carry in the same solid fully disordered, at high temperature, and isn't the crystal's.", "An elastically stable crystal can still have unstable vibrations.", "The values leave out spin–orbit coupling.", "The remaining notes are on the crystal's structure and ground state.", "The gap in r²SCAN is typically 20 to 30% too narrow, by our tests."], "caution": "Some of these results are doubtful; see the notes after them.", "structure": {"cell": {"a": 5.478, "b": 9.491, "c": 10.162, "beta": 100.23}, "sites": [["Li", "4c", 0.25, 0.25, 0], ["Li", "4e", 0, 0.5849, 0.25], ["Li", "8f", 0.2286, 0.4245, 0.4988], ["Pb", "4e", 0, 0.2488, 0.25], ["Pb", "4e", 0, 0.9162, 0.25], ["O", "8f", 0.121, 0.0819, 0.1287], ["O", "8f", 0.1292, 0.4109, 0.1249], ["O", "8f", 0.131, 0.2463, 0.6285]], "relaxed_in": "r²SCAN", "starting_structure": "a calculated one from the Open Quantum Materials Database"}, "values": {"bulk_modulus_GPa": 84.2, "shear_modulus_GPa": 42.3, "young_modulus_GPa": 109, "poisson_ratio": 0.28, "elastically_stable": true, "elastic_constants_GPa": {"C11": 187, "C12": 67.2, "C13": 31.8, "C22": 182, "C23": 30.3, "C33": 145, "C44": 34.7, "C55": 35.2, "C66": 59.6, "C15": -24.5, "C25": 27.4, "C35": 1.7, "C46": 26.3}, "density_g_per_cm3": 6.88, "hydrostatic_bulk_modulus_GPa": 82.6, "bulk_modulus_bounds_GPa": [82.6, 85.9], "shear_modulus_bounds_GPa": [33.1, 51.6], "universal_anisotropy_index": 2.8, "bulk_over_shear_modulus": 1.99, "young_moduli_along_x_y_z_GPa": [122, 116, 137], "linear_compressibilities_along_x_y_z_per_TPa": [2.96, 3.65, 5.5], "longitudinal_sound_speed_km_per_s": 4.52, "transverse_sound_speed_km_per_s": 2.48, "mean_sound_speed_km_per_s": 2.77, "debye_temperature_K": 372, "minimum_lattice_thermal_conductivity_W_per_m_K": 1.1}, "ground_state": {"method": "r²SCAN", "program": "dft", "energy_above_hull_meV_per_atom": 9, "magnetic_order": "none"}, "notes_on_the_results": {"notes": ["The crystal is so anisotropic that its polycrystal's shear modulus, and what follows from that, is only a rough guide.", "The remaining notes are on the crystal's structure and ground state.", "The crystal lies 9 meV per atom above another structure of this formula, one from the Materials Project in space group C2/c too but with its atoms arranged differently."]}, "run_times": {"this_property": ["r²SCAN relaxation in a fixed cell for the elastic constants, 9 runs (24 atoms, 75 k-points): from 11 s (3 steps) to 26 s (6 steps) on 16 vCPUs (AMD EPYC), summing to 2.7 min."]}}